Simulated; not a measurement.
{"formula": "SbI3", "space_group": "R-3", "property": "relaxed structure and ground state", "method": {"name": "r²SCAN", "program": "dft", "spin_orbit_shift_from": {"band gap": "r²SCAN+SOC", "formation energy": "r²SCAN+SOC"}, "in_general": "The crystal is relaxed with density functional theory in a plane-wave PAW code, using r²SCAN, a meta-GGA functional, with spin. DFT starts from a learned potential's guess (PET-MAD or PET-OMat) where that lies near the starting structure, and from the starting structure too where the guess goes far. A few collinear magnetic orders are tried wherever a moment survives, and the relaxation keeps the starting symmetry unless such an order lowers it. All this is at 0 K, for perfectly ordered crystals, without zero-point energy, spin–orbit coupling, a Hubbard U or long-range dispersion forces."}, "structure": {"cell": {"a": 7.563, "c": 21.487}, "sites": [["Sb", "6c", 0, 0, 0.1701], ["I", "18f", 0.015, 0.3385, 0.9161]], "relaxed_in": "r²SCAN", "starting_structure": "a measured one from the Crystallography Open Database", "before_relaxation": {"space_group": "R-3", "cell": {"a": 7.48, "c": 20.9}, "sites": [["Sb", "6c", 0, 0, 0.182], ["I", "18f", 0.002, 0.3415, 0.9195]]}}, "values": {"volume_Å3_per_atom": 44.35, "density_g_per_cm3": 4.7, "formation_energy_eV_per_atom": -0.385, "cohesive_energy_eV_per_atom": 1.96, "band_gap_eV": 2.35, "least_direct_gap_eV": 2.36, "formation_energy_with_spin_orbit_eV_per_atom": -0.371, "band_gap_with_spin_orbit_eV": 1.94, "magnetic_order": "none"}, "measured": ["Measured at an unlisted temperature: a = 7.480 Å and c = 20.900 Å (Zeitschrift für Kristallographie 123, 67, 1966; COD 8104286). The relaxed volume is 5.1% larger. In the measured cell, the relaxed fractional coordinates put every atom within 0.25 Å of its measured place."], "notes_on_the_results": {"notes": ["Relaxed SbI₃: space group R-3, 8 atoms in the primitive cell, 44.35 Å³ per atom, 4.70 g/cm³", "Neighbours: Sb has 6 I (3 at 2.98 and 3 at 3.12 Å) [SbI₆ octahedron]. I has 2 Sb at 2.98 and 3.12 Å (92° apart).", "The strongest bonds, judged by their lengths, form layers, and the shortest contact between those is I–I at 4.39 Å.", "DFT ends in this structure both from the starting structure and from a learned potential's guess.", "Formation energy: −0.385 eV per atom, from rhombohedral Sb (space group R-3m) and solid I₂ (space group Cmce).", "Magnetism: no moments survive from a start with parallel spins.", "Band gap (r²SCAN): 2.35 eV, indirect, from a point near k = (0.05, 0.1, 1.42) to a point near k = (0, 0, 1.25). At their nearest, the two edges' k-points lie 0.13 Å⁻¹ apart. The least direct gap is 2.36 eV, at the zone-boundary point k = (0, 0, 1.5). Here k is in the reciprocal axes of the conventional cell.", "Band gap in r²SCAN, with spin–orbit coupling: 1.94 eV, against 2.35 eV without it. With it the least direct gap is 2.07 eV.", "In r²SCAN the coupling raises the formation energy by 0.014 eV per atom, to −0.371."]}, "run_times": {"this_calculation": ["r²SCAN single point, 3 runs (8 atoms): from 9 s (25 k-points) to 22 s (3×3×3 k-mesh, spin-polarised) on 4 vCPUs, summing to 51 s.", "r²SCAN relaxation, 3 runs (8 atoms): from 22 s (25 k-points, 4 steps) to 78 s (3×3×3 k-mesh, 13 steps) on 4 vCPUs, summing to 2.4 min.", "r²SCAN relaxation (8 atoms, 100 k-points, 4 steps): 21 s on 16 vCPUs (AMD EPYC).", "r²SCAN single point with band energies, 3 runs (8 atoms, 3×3×3 k-mesh): from 15 s (bands at 15 k-points) to 34 s (bands at 50 k-points) on 4 vCPUs (Intel Xeon), summing to 74 s.", "r²SCAN+SOC single point with band energies, 2 runs (8 atoms, 25 k-points): 41 s (bands at 10 k-points) and 6.8 min (with a search for the band edges over many further k-points) on 16 vCPUs (Intel Xeon).", "Together these used 2.4 vCPU-hours."]}}